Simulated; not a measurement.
{"material": "amorphous SiO₂/largely crystalline HfO₂ with an oxide layer of Ta, at 10.9×10¹⁴ cations/cm²", "family": "thinner and thicker dipole layers between amorphous silica and largely crystalline hafnia", "design": {"dopant": "Ta", "codopant": null, "share": 50, "cations": 12}, "added_cations_1e14_per_cm2": {"Ta": 10.88}, "method": "Learned potentials made this structure. NEP89 quenched the two films, and PET-MAD relaxed them, and then, with every mass set to 25 u, melted the middle of the stack at 5000 K, held it at 3200 K for 4.5 ps, cooled it to 1400 K in 9 ps and then to 100 K, and relaxed it. r²SCAN at 500 eV (PAW, Γ point, dipole correction) then relaxed it for up to 12 steps, towards 0.12 eV/Å. Atoms tagged 0 stayed where the potentials put them, and those tagged 2 moved as one body. The undoped stacks' and crystalline oxides' values were calculated beforehand in the DFT code, with the same PAW files. A threshold shift is the vacuum step of a blank, which is the same stack with a layer of HfO₂, less this stack's. The blank's layer has as many cations as this one. What HSE06 adds to the blank is taken from a blank with eight. No cell was tested for whether bonds still join the silica to the hafnia.", "check_against_measurements": "At this dose the method failed its check. With La, Al and Y, mean shifts from the blank were 0.37 V off, where predicting no shift gives 0.29, though the three came out in the measured order. From the stack with no layer, which wasn't the check's zero, they were 0.20 V off. The measured values were interpolated or scaled from other doses, and the other elements and quantities are unchecked at this one. Measured with Ta alone, in other stacks: about +0.1 V from a cap of unknown dose (Sato et al., VLSI Symposium 2008).", "limits": "There is no silicon channel, gate metal or fixed charge, and the layer was put at the interface by hand. The potentials have no explicit long-range electrostatics. PET-MAD's energies favour large dipoles more than r²SCAN's do, so it probably exaggerates differences between layers. The slab's free faces can set its gap. The melt's height is fixed by an assumed volume for each oxide, which the added thickness mostly repeats.", "note": "This is one small glass. Its step scatters from glass to glass by 0.6 to 1.2 V, depending on the layer, so only the mean of many is a prediction. A state's shares are as the DFT code divides it among the atoms, and another division would give other shares.", "zero_of_the_shifts": "The blank only adds HfO₂ to HfO₂, which should shift nothing, yet its vacuum step lies 0.41 ± 0.05 V from that of the stack with no layer, for an unknown cause. So the zero of these shifts is unsure by about that much, and those from the blank were mostly more negative than the measured ones. This layer's mean shift is negative from the blank and positive from the stack with no layer, so the calculation doesn't show which way it moves a threshold.", "threshold_shift_of_all_cells_V": {"mean": -0.365, "standard_error": 0.061, "cells": 128, "mean_from_the_stack_with_no_layer": 0.045}, "r2SCAN": {"vacuum_step_hafnia_less_silica_eV": 0.706, "slab_gap_eV": 2.759, "highest_filled_state_shares": {"Si": 0.0, "O": 0.94, "Hf": 0.06, "Ta": 0.0}, "lowest_empty_state_shares": {"Si": 0.01, "O": 0.35, "Hf": 0.02, "Ta": 0.62}, "threshold_shift_V": -1.446, "largest_force_left_eV_per_angstrom": 0.09, "dopants": {"Ta": {"effective_coordination_number": 4.84, "oxygen_bond_angstrom": 1.935, "share_of_its_oxygens_on_Si": 0.33, "share_of_its_oxygens_on_Hf": 0.61}}, "Si_O_Si_bridges": 39, "oxygens_on_one_Si": 18, "O_O_bonds": 0}, "structure_from_the_learned_potentials": {"cell_angstrom": [10.5, 10.5, 32.0], "elements": "Si O O Si Si Si Si O O Si Si O Si O O O O O O Si O O Si O O O O Si O Si O Si O O O O O O Si O O O Si O Si O Si Si O Si O Si Si O O Si O O O O O O O Si O Si O O O O O O O O O O Hf O O O O O O Hf Hf O Hf Hf Hf Hf O Hf O O Hf Hf Hf O O O O O O Hf Hf O O O O O O O Hf O O Hf O O O O O Hf O Hf O O O O O O O Hf O Hf O Hf Hf O O O Hf O Hf Hf O Ta Ta O Ta O Ta Ta O O Ta O O O Ta Ta O O O Ta O O O Ta O O Ta O O O O O O O O O O O Ta O O O", "tags": "111001111100101010001101100110101000101010111000011100101001101101110101111211211211111112111211211121221121112122111221211122121221121121112211111111111111111111111111111111111111111111", "positions_angstrom": [[2.367, 10.332, 17.142], [5.047, 1.032, 11.69], [5.009, 4.122, 13.717], [3.596, 3.694, 6.509], [5.059, 10.08, 8.329], [6.488, 1.732, 11.425], [8.23, 7.803, 12.352], [7.729, 0.734, 11.143], [2.265, 2.641, 15.988], [1.785, 8.54, 14.979], [6.963, 6.134, 8.096], [6.933, 4.547, 8.387], [9.171, 0.013, 11.04], [4.485, 0.013, 5.119], [2.517, 0.132, 11.622], [4.47, 0.942, 7.633], [4.928, 1.706, 15.018], [0.477, 1.61, 7.776], [4.698, 9.013, 7.181], [1.615, 8.083, 6.968], [1.118, 9.232, 13.652], [8.642, 4.042, 10.311], [4.222, 6.594, 6.462], [0.229, 4.775, 11.774], [6.283, 2.719, 10.157], [10.227, 4.294, 7.118], [6.672, 10.283, 8.496], [6.445, 4.28, 12.912], [5.421, 9.358, 18.665], [5.058, 1.201, 6.116], [10.435, 0.845, 14.598], [3.952, 9.093, 5.717], [9.833, 10.408, 9.573], [4.401, 7.62, 5.181], [2.312, 8.982, 5.759], [0.42, 6.954, 6.896], [8.091, 7.705, 13.966], [8.428, 6.353, 7.394], [3.046, 3.6, 9.411], [5.656, 6.439, 7.204], [8.934, 6.511, 11.615], [4.059, 3.789, 8.057], [3.562, 6.142, 11.336], [7.946, 9.181, 20.244], [7.5, 3.391, 9.323], [4.502, 2.638, 5.665], [7.608, 0.792, 7.597], [0.862, 3.185, 7.593], [8.03, 2.126, 8.468], [6.133, 6.717, 10.875], [4.106, 4.28, 16.06], [9.595, 5.32, 10.692], [9.959, 5.845, 7.634], [2.048, 3.235, 6.493], [9.06, 9.102, 11.834], [10.395, 0.1, 8.03], [6.99, 6.889, 9.511], [1.39, 3.783, 9.02], [3.802, 5.15, 5.861], [4.256, 10.028, 9.729], [2.039, 6.679, 11.627], [8.996, 0.065, 7.168], [6.691, 7.877, 11.835], [3.753, 0.719, 10.736], [0.916, 9.347, 7.769], [9.004, 0.331, 15.19], [3.254, 2.092, 10.011], [4.596, 6.936, 10.375], [6.688, 1.162, 6.28], [10.153, 5.913, 9.283], [2.917, 7.122, 7.377], [6.336, 5.232, 11.585], [2.61, 6.565, 19.568], [7.051, 2.094, 22.209], [6.842, 3.543, 16.073], [6.792, 0.314, 26.881], [10.176, 8.951, 17.696], [5.958, 6.261, 15.499], [8.721, 6.09, 25.241], [8.352, 6.077, 16.432], [2.392, 1.903, 13.515], [9.986, 4.05, 24.5], [2.68, 3.572, 19.694], [4.767, 8.996, 22.105], [0.135, 2.364, 16.389], [8.779, 1.408, 16.463], [1.652, 10.25, 21.021], [6.942, 6.27, 22.012], [0.256, 2.414, 23.51], [5.319, 5.891, 25.751], [9.165, 10.048, 22.189], [8.06, 3.495, 20.992], [3.536, 5.298, 21.907], [3.632, 9.482, 25.709], [5.684, 2.255, 23.912], [10.315, 5.95, 23.797], [7.658, 7.669, 24.535], [1.511, 3.524, 22.219], [3.341, 0.626, 20.285], [8.464, 4.982, 22.302], [6.704, 4.892, 26.725], [6.201, 6.767, 17.928], [0.424, 7.591, 25.005], [5.552, 9.933, 25.691], [2.343, 6.923, 21.615], [9.012, 7.512, 22.992], [7.465, 2.757, 24.792], [6.358, 6.027, 23.941], [3.956, 10.486, 23.026], [6.53, 8.283, 22.891], [2.043, 2.554, 24.626], [3.52, 7.687, 23.273], [2.796, 0.625, 24.454], [6.117, 7.961, 25.861], [10.202, 3.405, 14.639], [9.075, 5.546, 18.404], [4.316, 2.84, 22.478], [6.437, 0.346, 24.074], [4.677, 4.177, 24.728], [6.107, 1.11, 17.515], [3.565, 6.622, 26.253], [2.975, 4.124, 23.625], [1.045, 2.843, 18.125], [9.629, 8.113, 21.076], [8.6, 9.348, 25.152], [9.944, 0.882, 24.596], [2.459, 4.596, 13.905], [8.956, 2.478, 26.83], [7.595, 0.667, 14.478], [1.892, 5.716, 24.219], [4.512, 1.368, 25.278], [0.74, 3.035, 20.354], [5.386, 2.331, 19.739], [8.234, 1.006, 25.712], [0.863, 8.665, 22.206], [10.271, 9.43, 23.928], [8.358, 4.133, 25.926], [9.647, 4.154, 19.72], [1.366, 0.754, 22.756], [5.83, 10.426, 20.94], [2.515, 7.749, 25.009], [1.51, 9.68, 24.757], [4.434, 3.835, 20.728], [4.098, 6.039, 14.781], [8.204, 8.323, 17.759], [7.435, 7.899, 15.793], [4.805, 0.666, 19.195], [4.566, 4.469, 18.427], [1.217, 0.492, 12.994], [3.542, 6.953, 16.608], [5.988, 4.994, 17.255], [6.677, 8.123, 19.199], [0.416, 6.306, 21.725], [7.699, 4.799, 13.811], [7.672, 0.446, 21.334], [9.683, 2.596, 21.831], [9.076, 9.332, 15.775], [2.706, 9.754, 15.617], [2.168, 7.076, 17.872], [9.113, 4.847, 15.073], [0.871, 8.036, 16.225], [6.138, 9.054, 15.779], [8.171, 1.505, 19.975], [1.237, 5.718, 13.077], [3.374, 4.668, 10.607], [3.137, 8.672, 20.937], [10.318, 6.095, 14.284], [6.657, 1.686, 15.921], [3.44, 0.921, 17.683], [5.717, 7.408, 20.675], [2.761, 3.676, 17.704], [1.839, 5.172, 17.312], [0.136, 9.174, 19.697], [6.247, 4.647, 21.059], [8.305, 6.701, 20.097], [0.766, 0.278, 17.13], [6.838, 2.735, 12.637], [0.695, 1.169, 20.086], [4.265, 6.328, 12.785], [7.294, 4.492, 18.489], [0.104, 6.97, 18.275], [9.649, 4.12, 16.898], [3.6, 2.923, 14.565], [2.3, 9.028, 18.138], [2.345, 7.164, 14.31], [10.291, 0.885, 11.881]]}, "structure_after_r2SCAN": {"cell_angstrom": [10.5, 10.5, 32.0], "elements": "Si O O Si Si Si Si O O Si Si O Si O O O O O O Si O O Si O O O O Si O Si O Si O O O O O O Si O O O Si O Si O Si Si O Si O Si Si O O Si O O O O O O O Si O Si O O O O O O O O O O Hf O O O O O O Hf Hf O Hf Hf Hf Hf O Hf O O Hf Hf Hf O O O O O O Hf Hf O O O O O O O Hf O O Hf O O O O O Hf O Hf O O O O O O O Hf O Hf O Hf Hf O O O Hf O Hf Hf O Ta Ta O Ta O Ta Ta O O Ta O O O Ta Ta O O O Ta O O O Ta O O Ta O O O O O O O O O O O Ta O O O", "tags": "111001111100101010001101100110101000101010111000011100101001101101110101111211211211111112111211211121221121112122111221211122121221121121112211111111111111111111111111111111111111111111", "positions_angstrom": [[2.436, 10.382, 16.966], [5.034, 1.027, 11.665], [5.029, 4.184, 13.581], [3.596, 3.694, 6.509], [5.059, 10.08, 8.329], [6.473, 1.723, 11.393], [8.212, 7.817, 12.313], [7.705, 0.725, 11.089], [2.309, 2.707, 15.839], [1.806, 8.585, 14.819], [6.963, 6.134, 8.096], [6.933, 4.547, 8.387], [9.155, 0.022, 11.012], [4.485, 0.013, 5.119], [2.488, 0.113, 11.522], [4.47, 0.942, 7.633], [4.97, 1.757, 14.858], [0.477, 1.61, 7.776], [4.698, 9.013, 7.181], [1.615, 8.083, 6.968], [1.091, 9.266, 13.514], [8.644, 4.04, 10.29], [4.222, 6.594, 6.462], [0.232, 4.794, 11.716], [6.261, 2.715, 10.128], [10.227, 4.294, 7.118], [6.672, 10.283, 8.496], [6.48, 4.301, 12.816], [5.494, 9.431, 18.502], [5.058, 1.201, 6.116], [10.479, 0.917, 14.48], [3.952, 9.093, 5.717], [9.827, 10.394, 9.554], [4.401, 7.62, 5.181], [2.312, 8.982, 5.759], [0.42, 6.954, 6.896], [8.088, 7.706, 13.912], [8.428, 6.353, 7.394], [3.045, 3.598, 9.401], [5.656, 6.439, 7.204], [8.924, 6.537, 11.56], [4.059, 3.789, 8.057], [3.559, 6.183, 11.225], [7.98, 9.234, 20.112], [7.492, 3.391, 9.32], [4.502, 2.638, 5.665], [7.608, 0.792, 7.597], [0.862, 3.185, 7.593], [8.03, 2.126, 8.468], [6.116, 6.74, 10.825], [4.13, 4.336, 15.895], [9.586, 5.33, 10.668], [9.959, 5.845, 7.634], [2.048, 3.235, 6.493], [9.049, 9.12, 11.807], [10.395, 0.1, 8.03], [7.007, 6.924, 9.481], [1.39, 3.783, 9.02], [3.802, 5.15, 5.861], [4.253, 10.013, 9.714], [2.037, 6.714, 11.491], [8.996, 0.065, 7.168], [6.674, 7.902, 11.783], [3.748, 0.713, 10.703], [0.916, 9.347, 7.769], [9.045, 0.372, 15.054], [3.26, 2.091, 9.985], [4.601, 6.941, 10.243], [6.688, 1.162, 6.28], [10.161, 5.92, 9.267], [2.917, 7.122, 7.377], [6.357, 5.244, 11.485], [2.659, 6.614, 19.389], [7.097, 2.175, 22.025], [6.864, 3.601, 15.933], [6.842, 0.388, 26.685], [10.238, 9.04, 17.542], [6.008, 6.306, 15.305], [8.772, 6.164, 25.045], [8.456, 6.144, 16.292], [2.435, 1.917, 13.381], [10.036, 4.124, 24.303], [2.741, 3.662, 19.514], [4.814, 9.06, 21.914], [0.176, 2.428, 16.254], [8.824, 1.453, 16.316], [1.71, 10.324, 20.853], [6.989, 6.323, 21.829], [0.301, 2.488, 23.328], [5.369, 5.964, 25.554], [9.234, 10.117, 22.003], [8.104, 3.552, 20.804], [3.594, 5.371, 21.726], [3.682, 9.556, 25.513], [5.732, 2.338, 23.73], [10.358, 6.02, 23.614], [7.708, 7.742, 24.338], [1.566, 3.599, 22.034], [3.39, 0.696, 20.091], [8.517, 5.045, 22.095], [6.754, 4.966, 26.528], [6.346, 6.934, 17.598], [0.474, 7.665, 24.809], [5.602, 10.007, 25.494], [2.398, 6.988, 21.441], [9.053, 7.573, 22.794], [7.516, 2.831, 24.595], [6.423, 6.085, 23.742], [3.997, 10.553, 22.814], [6.572, 8.348, 22.682], [2.094, 2.627, 24.429], [3.578, 7.756, 23.082], [2.846, 0.699, 24.257], [6.167, 8.035, 25.665], [10.304, 3.497, 14.502], [9.16, 5.616, 18.253], [4.35, 2.9, 22.296], [6.487, 0.42, 23.877], [4.728, 4.251, 24.531], [6.178, 1.172, 17.344], [3.615, 6.696, 26.056], [3.019, 4.196, 23.45], [1.11, 2.916, 17.962], [9.698, 8.172, 20.898], [8.65, 9.422, 24.956], [9.994, 0.956, 24.4], [2.508, 4.632, 13.755], [9.006, 2.551, 26.634], [7.658, 0.709, 14.31], [1.942, 5.79, 24.022], [4.562, 1.442, 25.081], [0.797, 3.103, 20.184], [5.444, 2.416, 19.552], [8.284, 1.08, 25.515], [0.92, 8.73, 22.024], [10.322, 9.502, 23.751], [8.408, 4.207, 25.73], [9.7, 4.209, 19.534], [1.419, 0.837, 22.569], [5.873, 10.509, 20.765], [2.565, 7.823, 24.812], [1.56, 9.754, 24.561], [4.486, 3.901, 20.576], [4.14, 6.094, 14.639], [8.268, 8.464, 17.622], [7.41, 7.959, 15.744], [4.871, 0.738, 19.035], [4.621, 4.592, 18.243], [1.209, 0.536, 12.895], [3.595, 7.012, 16.436], [6.054, 5.076, 17.087], [6.742, 8.194, 19.048], [0.468, 6.384, 21.509], [7.751, 4.813, 13.679], [7.722, 0.511, 21.176], [9.732, 2.666, 21.643], [9.129, 9.373, 15.613], [2.741, 9.802, 15.427], [2.213, 7.136, 17.704], [9.167, 4.914, 14.938], [0.92, 8.084, 16.074], [6.182, 9.179, 15.626], [8.214, 1.55, 19.799], [1.271, 5.763, 12.98], [3.384, 4.67, 10.576], [3.188, 8.727, 20.742], [10.357, 6.189, 14.16], [6.702, 1.73, 15.748], [3.524, 0.953, 17.488], [5.748, 7.43, 20.46], [2.807, 3.777, 17.539], [1.854, 5.249, 17.114], [0.184, 9.258, 19.524], [6.296, 4.703, 20.883], [8.356, 6.77, 19.89], [0.841, 0.34, 16.962], [6.851, 2.741, 12.58], [0.767, 1.242, 19.913], [4.3, 6.411, 12.645], [7.333, 4.623, 18.344], [0.164, 7.052, 18.132], [9.667, 4.151, 16.748], [3.631, 2.966, 14.421], [2.352, 9.082, 17.965], [2.37, 7.215, 14.141], [10.265, 0.943, 11.805]]}, "run_times": ["melt and quench of 2 cells with the learned potential PET-MAD, 64 runs (186 atoms): 2,757 to 5,511 s each on 4 vCPUs (AMD EPYC, Intel Xeon).", "r²SCAN relaxation, 128 runs (186 atoms): 140 to 1,916 s each on 16 vCPUs (AMD EPYC, Intel Xeon).", "HSE06 single point, 4 runs (186 atoms): 699 to 1,373 s each on 16 vCPUs (AMD EPYC, Intel Xeon)."]}